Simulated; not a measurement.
{"material": "amorphous Ti₀.₈Ga₀.₂O₁.₉ on GaAs", "family": "amorphous insulators on silicon, germanium and other cubic channels", "design": {"channel": "GaAs", "host": "Ti", "guest": "Ga", "share": 0.2, "nitrogen": 0}, "what": "one periodic stack of amorphous Ti₀.₈Ga₀.₂O₁.₉ and GaAs(001), with two interfaces", "formula": "Ga58Ti40As40O107", "method": "A stack is periodic, with two abrupt interfaces on GaAs(001), and has no native oxide, interlayer, hydrogen or fixed charge. Both of the channel's faces end in Ga. The insulator has just enough extra anions to take the electrons of the faces' cut bonds. The insulator was melted and quenched between the faces by the learned potential PET-MAD, with every mass set to 25 u, under restraints that keep the channel whole, its back bonds free of anions, the anions apart and the film unpolarised. Then r²SCAN relaxed it for up to about eight steps at one k-point, with the channel's inner planes held, and lined up the two sides by the potentials at their atoms. The insulator's edges are medians over 6 cells of the glass alone, which PET-MAD quenched and r²SCAN relaxed. They are from PBE0 with 1/ε∞ of exact exchange, in one snapshot of PET-MAD's zero-point and 300 K vibrations. The channel's edges are HSE06's at r²SCAN's lattice, with the valence edge raised as spin–orbit coupling raises r²SCAN's. The code is our DFT code, but for the channel's lattice and spin–orbit shift and the glass's ε∞, which are VASP's.", "check_against_measurements": {"summary": "This method failed its check, against internal photoemission from one group on 12 channels and photoemission from seven groups on silicon. Between channels, a change in the insulator's conduction edge over the channel's valence edge was 0.68 eV off (root mean square), where 0.5 was allowed and predicting no change gives 0.70. A change of insulator was 0.69 eV off for electrons, against 0.64, and 0.87 for holes, against 0.92. Without silica, both were about twice as far off as predicting no change. Against internal photoemission, the conduction edges of insulators other than silica lay 0.5 eV too low on silicon, on average, and 0.5 eV too high on germanium. Barriers for holes were 0.7 eV too high on average, and Al₂O₃'s and HfO₂'s on silicon 0.9 to 2.3 eV too high. Nine of the alloy channels weren't compared, SiGe among them. The channel's gap, which the barrier for electrons subtracts, is unchecked, as are the density, the permittivity and the bonds.", "properties": {}}, "caveats": ["The potential feels no long-range field, and it sets where the ions near the interface end up, and so the interface's dipole. Melting eight pairs again in r²SCAN moved their mean barriers by up to 0.7 eV, and the standard errors leave that out.", "A stack has a gap if r²SCAN gives it over 0.3 eV at its one k-point. The others are averaged in, and the mean is unsound if they are the majority.", "By our own rule, a cell is partly crystallised if its cations' strongest Bragg peak is over half a perfect crystal's. Glassy ones have 0.15 to 0.4 of it, and some lie between.", "The hybrid's gaps of these glasses can miss those of real films by about 2 eV either way. Silica's is 9.9 eV against a measured 8.9 (Afanas'ev and Stesmans, 2000)."], "this_stack": {"electron_barrier_ev": 0.658, "hole_barrier_ev": 2.943, "r2scan_gap_at_one_k_point_ev": 1.25}, "mean_of_all_stacks": {"electron_barrier_ev": 0.696, "hole_barrier_ev": 2.906, "percent_with_a_gap": 90.0}, "partly_crystallised": false, "strongest_bragg_peak_of_the_cations": 0.246, "mean_atom_of_the_channel_faces": {"bonds_to_insulator_anions": 2.0, "bonds_to_insulator_cations": 0.188, "bonds_along_the_face": 0.0, "share_with_under_four_bonds": 0.0}, "largest_force_left_ev_angstrom": 0.135, "quench_ps": 14.4, "structure_from_learned_potential": {"lattice_angstrom": [[11.336, 0.0, 0.0], [0.0, 11.336, 0.0], [0.0, 0.0, 33.41]], "sites_fractional": [["Ga", 0.0182, 0.0364, 0.422], ["Ga", 0.2517, 0.2361, 0.421], ["Ga", 0.9658, 0.4684, 0.4252], ["Ga", 0.2546, 0.7779, 0.428], ["Ga", 0.4801, 0.9791, 0.4253], ["Ga", 0.7486, 0.2496, 0.4348], ["Ga", 0.5253, 0.5299, 0.4129], ["Ga", 0.7456, 0.7423, 0.4261], ["As", 0.1244, 0.3752, 0.3847], ["As", 0.3797, 0.1186, 0.3799], ["As", 0.119, 0.8803, 0.3832], ["As", 0.3646, 0.6362, 0.3825], ["As", 0.6311, 0.3685, 0.3827], ["As", 0.8659, 0.1337, 0.3841], ["As", 0.6264, 0.8756, 0.384], ["As", 0.8708, 0.6182, 0.3827], ["Ga", 0.9989, 0.2524, 0.3404], ["Ga", 0.2485, 0.9978, 0.339], ["Ga", 0.998, 0.7464, 0.3409], ["Ga", 0.2475, 0.5018, 0.3403], ["Ga", 0.5024, 0.2498, 0.3395], ["Ga", 0.749, 0.0008, 0.3407], ["Ga", 0.5, 0.754, 0.34], ["Ga", 0.7503, 0.4964, 0.339], ["As", 0.125, 0.125, 0.2969], ["As", 0.375, 0.375, 0.2969], ["As", 0.125, 0.625, 0.2969], ["As", 0.375, 0.875, 0.2969], ["As", 0.625, 0.125, 0.2969], ["As", 0.875, 0.375, 0.2969], ["As", 0.625, 0.625, 0.2969], ["As", 0.875, 0.875, 0.2969], ["Ga", 0.0, 0.0, 0.2545], ["Ga", 0.25, 0.25, 0.2545], ["Ga", 0.0, 0.5, 0.2545], ["Ga", 0.25, 0.75, 0.2545], ["Ga", 0.5, 0.0, 0.2545], ["Ga", 0.75, 0.25, 0.2545], ["Ga", 0.5, 0.5, 0.2545], ["Ga", 0.75, 0.75, 0.2545], ["As", 0.125, 0.375, 0.2121], ["As", 0.375, 0.125, 0.2121], ["As", 0.125, 0.875, 0.2121], ["As", 0.375, 0.625, 0.2121], ["As", 0.625, 0.375, 0.2121], ["As", 0.875, 0.125, 0.2121], ["As", 0.625, 0.875, 0.2121], ["As", 0.875, 0.625, 0.2121], ["Ga", 0.0, 0.25, 0.1697], ["Ga", 0.25, 0.0, 0.1697], ["Ga", 0.0, 0.75, 0.1697], ["Ga", 0.25, 0.5, 0.1697], ["Ga", 0.5, 0.25, 0.1697], ["Ga", 0.75, 0.0, 0.1697], ["Ga", 0.5, 0.75, 0.1697], ["Ga", 0.75, 0.5, 0.1697], ["As", 0.125, 0.125, 0.1272], ["As", 0.375, 0.375, 0.1272], ["As", 0.125, 0.625, 0.1272], ["As", 0.375, 0.875, 0.1272], ["As", 0.625, 0.125, 0.1272], ["As", 0.875, 0.375, 0.1272], ["As", 0.625, 0.625, 0.1272], ["As", 0.875, 0.875, 0.1272], ["Ga", 0.9949, 0.0039, 0.0819], ["Ga", 0.2438, 0.2578, 0.0844], ["Ga", 0.0039, 0.4962, 0.0831], ["Ga", 0.2439, 0.7604, 0.0842], ["Ga", 0.5033, 0.9965, 0.0842], ["Ga", 0.7477, 0.2554, 0.0852], ["Ga", 0.5009, 0.4946, 0.0839], ["Ga", 0.7569, 0.7503, 0.0855], ["As", 0.1416, 0.393, 0.0384], ["As", 0.3733, 0.1283, 0.0451], ["As", 0.125, 0.8825, 0.0363], ["As", 0.3866, 0.6423, 0.0466], ["As", 0.6277, 0.3766, 0.0388], ["As", 0.8634, 0.1337, 0.0423], ["As", 0.6468, 0.8856, 0.0438], ["As", 0.8759, 0.625, 0.0426], ["Ga", 0.0062, 0.2581, 0.0063], ["Ga", 0.2326, 0.0471, 0.9976], ["Ga", 0.0177, 0.7221, 0.9986], ["Ga", 0.2635, 0.5818, 0.9935], ["Ga", 0.5165, 0.2241, 0.0018], ["Ga", 0.729, 0.0198, 0.9901], ["Ga", 0.533, 0.7475, 0.0052], ["Ga", 0.7257, 0.5379, 0.9985], ["O", 0.5522, 0.3433, 0.5911], ["Ga", 0.1635, 0.586, 0.5952], ["O", 0.2723, 0.2101, 0.6802], ["O", 0.8702, 0.685, 0.6938], ["Ti", 0.992, 0.0988, 0.9388], ["O", 0.1338, 0.5966, 0.8082], ["O", 0.6022, 0.199, 0.8314], ["O", 0.4616, 0.5165, 0.5321], ["O", 0.9826, 0.5275, 0.4785], ["Ti", 0.6347, 0.0733, 0.5165], ["O", 0.7094, 0.136, 0.7382], ["O", 0.6003, 0.9878, 0.7905], ["O", 0.7354, 0.5693, 0.7444], ["O", 0.1201, 0.6165, 0.9772], ["Ti", 0.5256, 0.0603, 0.8389], ["O", 0.6213, 0.6415, 0.9793], ["O", 0.4609, 0.1244, 0.7261], ["Ti", 0.8663, 0.3857, 0.9197], ["O", 0.6863, 0.185, 0.4796], ["O", 0.3721, 0.8701, 0.4496], ["O", 0.8538, 0.8044, 0.4586], ["O", 0.6793, 0.9265, 0.9358], ["O", 0.9862, 0.1643, 0.8849], ["Ti", 0.4629, 0.4337, 0.7681], ["O", 0.9452, 0.2726, 0.9525], ["O", 0.5308, 0.8215, 0.7303], ["O", 0.1449, 0.1298, 0.442], ["O", 0.8044, 0.4751, 0.9555], ["O", 0.3472, 0.4469, 0.8074], ["Ti", 0.0265, 0.8226, 0.9078], ["Ti", 0.9256, 0.4168, 0.6017], ["O", 0.8614, 0.3602, 0.4522], ["Ti", 0.944, 0.0518, 0.8399], ["O", 0.4998, 0.2913, 0.6686], ["O", 0.3206, 0.5825, 0.5854], ["O", 0.9721, 0.7445, 0.7747], ["Ti", 0.9854, 0.2454, 0.7644], ["Ti", 0.4235, 0.4387, 0.5863], ["Ti", 0.1987, 0.0103, 0.8082], ["O", 0.4818, 0.6561, 0.8753], ["O", 0.2826, 0.9944, 0.675], ["O", 0.1948, 0.5823, 0.7292], ["O", 0.2367, 0.5023, 0.4814], ["O", 0.3265, 0.348, 0.5458], ["O", 0.4566, 0.3487, 0.8779], ["Ti", 0.5885, 0.2033, 0.7096], ["O", 0.3601, 0.6341, 0.9512], ["Ga", 0.8584, 0.437, 0.5024], ["O", 0.5851, 0.3408, 0.7414], ["Ti", 0.5905, 0.2059, 0.6132], ["Ti", 0.2988, 0.0944, 0.7199], ["O", 0.3319, 0.7874, 0.533], ["O", 0.3345, 0.2825, 0.4644], ["O", 0.3889, 0.0378, 0.8108], ["Ti", 0.9417, 0.7972, 0.7245], ["Ga", 0.1172, 0.5938, 0.4971], ["O", 0.6502, 0.1383, 0.5695], ["Ti", 0.6088, 0.344, 0.8537], ["O", 0.8346, 0.5229, 0.6317], ["O", 0.8631, 0.349, 0.7783], ["O", 0.4267, 0.2862, 0.9601], ["O", 0.0809, 0.1608, 0.8168], ["O", 0.4871, 0.4718, 0.4625], ["O", 0.7227, 0.5174, 0.5064], ["Ti", 0.7751, 0.5645, 0.6802], ["O", 0.5852, 0.9228, 0.8659], ["Ti", 0.5199, 0.9634, 0.936], ["Ga", 0.3922, 0.9278, 0.5052], ["O", 0.0428, 0.936, 0.8245], ["O", 0.1718, 0.1687, 0.6031], ["O", 0.1979, 0.7922, 0.9019], ["O", 0.5349, 0.568, 0.601], ["O", 0.3984, 0.867, 0.9052], ["O", 0.8309, 0.9154, 0.7401], ["Ti", 0.2018, 0.4797, 0.7683], ["O", 0.343, 0.9329, 0.7392], ["O", 0.1189, 0.6619, 0.5472], ["O", 0.1007, 0.9664, 0.9311], ["O", 0.2989, 0.9615, 0.6007], ["O", 0.9552, 0.7667, 0.949], ["O", 0.5593, 0.715, 0.5222], ["Ti", 0.362, 0.3601, 0.6743], ["O", 0.0856, 0.81, 0.7043], ["Ti", 0.3823, 0.2143, 0.917], ["Ti", 0.7499, 0.9015, 0.8836], ["O", 0.4429, 0.8031, 0.8137], ["O", 0.9786, 0.0324, 0.4763], ["Ti", 0.4619, 0.9082, 0.7759], ["Ti", 0.0935, 0.5462, 0.8628], ["O", 0.8664, 0.0418, 0.96], ["Ga", 0.3111, 0.4162, 0.8614], ["Ti", 0.1555, 0.8223, 0.5236], ["Ga", 0.8389, 0.259, 0.6774], ["O", 0.694, 0.1901, 0.6609], ["O", 0.4817, 0.1037, 0.8939], ["O", 0.7472, 0.9693, 0.5161], ["O", 0.3185, 0.0618, 0.9462], ["Ga", 0.1846, 0.6884, 0.6866], ["O", 0.4701, 0.773, 0.603], ["O", 0.8946, 0.1124, 0.7882], ["O", 0.1216, 0.2297, 0.528], ["O", 0.4833, 0.5811, 0.7516], ["O", 0.1016, 0.3629, 0.7591], ["O", 0.738, 0.3484, 0.8857], ["O", 0.7824, 0.4004, 0.7012], ["Ga", 0.1215, 0.0995, 0.4968], ["O", 0.8786, 0.3852, 0.5523], ["O", 0.0269, 0.7081, 0.8626], ["O", 0.2461, 0.2782, 0.8938], ["O", 0.142, 0.3961, 0.8413], ["O", 0.2149, 0.8516, 0.7985], ["O", 0.6233, 0.6392, 0.4417], ["O", 0.6235, 0.6371, 0.6786], ["O", 0.2243, 0.975, 0.5099], ["O", 0.1027, 0.139, 0.9812], ["Ga", 0.8848, 0.9101, 0.4971], ["Ti", 0.4529, 0.941, 0.5994], ["O", 0.4479, 0.1193, 0.6153], ["Ti", 0.4392, 0.6827, 0.5577], ["O", 0.4736, 0.876, 0.9759], ["O", 0.5101, 0.9301, 0.6544], ["O", 0.3119, 0.3538, 0.6189], ["Ti", 0.3461, 0.6965, 0.9043], ["O", 0.5909, 0.1004, 0.9737], ["O", 0.3458, 0.7372, 0.6741], ["O", 0.5068, 0.0249, 0.4772], ["Ti", 0.2555, 0.952, 0.907], ["Ti", 0.606, 0.6793, 0.7468], ["O", 0.1147, 0.6295, 0.6428], ["O", 0.7872, 0.9949, 0.8346], ["O", 0.344, 0.3903, 0.7334], ["O", 0.2275, 0.0401, 0.8641], ["O", 0.9477, 0.2107, 0.7148], ["O", 0.9776, 0.4711, 0.8913], ["O", 0.1564, 0.7429, 0.4732], ["O", 0.093, 0.433, 0.5866], ["Ti", 0.7623, 0.0224, 0.7723], ["Ti", 0.289, 0.1044, 0.6315], ["O", 0.7279, 0.7557, 0.8711], ["O", 0.6157, 0.4317, 0.8073], ["O", 0.0098, 0.8691, 0.5309], ["Ga", 0.1148, 0.2461, 0.8619], ["Ti", 0.487, 0.6393, 0.6457], ["Ti", 0.1863, 0.2979, 0.5717], ["Ti", 0.7332, 0.4143, 0.7578], ["Ti", 0.5866, 0.5775, 0.4956], ["Ti", 0.3584, 0.4122, 0.4933], ["O", 0.9129, 0.2884, 0.6303], ["O", 0.916, 0.9361, 0.8893], ["O", 0.642, 0.7143, 0.7969], ["O", 0.1913, 0.0931, 0.7594], ["Ti", 0.4087, 0.8761, 0.6901], ["O", 0.4043, 0.5152, 0.6639], ["O", 0.2486, 0.5582, 0.8835], ["Ti", 0.0844, 0.7602, 0.8108], ["Ti", 0.5712, 0.7549, 0.8457], ["O", 0.4972, 0.9724, 0.5474]]}, "structure_after_r2scan": {"lattice_angstrom": [[11.336, 0.0, 0.0], [0.0, 11.336, 0.0], [0.0, 0.0, 33.41]], "sites_fractional": [["Ga", 0.0173, 0.0298, 0.4209], ["Ga", 0.2485, 0.2321, 0.4203], ["Ga", 0.9642, 0.464, 0.4247], ["Ga", 0.254, 0.7732, 0.4271], ["Ga", 0.479, 0.9749, 0.4245], ["Ga", 0.7468, 0.2463, 0.4331], ["Ga", 0.5253, 0.5237, 0.4132], ["Ga", 0.7451, 0.7355, 0.426], ["As", 0.1228, 0.3729, 0.3846], ["As", 0.3796, 0.1164, 0.3799], ["As", 0.1197, 0.8771, 0.3823], ["As", 0.3652, 0.6315, 0.3831], ["As", 0.6302, 0.3656, 0.3817], ["As", 0.8659, 0.1298, 0.3837], ["As", 0.6267, 0.8717, 0.3844], ["As", 0.8716, 0.6153, 0.3825], ["Ga", 0.9976, 0.2503, 0.3401], ["Ga", 0.2482, 0.9972, 0.3387], ["Ga", 0.9972, 0.7452, 0.3404], ["Ga", 0.2465, 0.4999, 0.3403], ["Ga", 0.5005, 0.2481, 0.3389], ["Ga", 0.7476, 0.9985, 0.3404], ["Ga", 0.4987, 0.7517, 0.3401], ["Ga", 0.7495, 0.4953, 0.3387], ["As", 0.125, 0.125, 0.2969], ["As", 0.375, 0.375, 0.2969], ["As", 0.125, 0.625, 0.2969], ["As", 0.375, 0.875, 0.2969], ["As", 0.625, 0.125, 0.2969], ["As", 0.875, 0.375, 0.2969], ["As", 0.625, 0.625, 0.2969], ["As", 0.875, 0.875, 0.2969], ["Ga", 0.0, 0.0, 0.2545], ["Ga", 0.25, 0.25, 0.2545], ["Ga", 0.0, 0.5, 0.2545], ["Ga", 0.25, 0.75, 0.2545], ["Ga", 0.5, 0.0, 0.2545], ["Ga", 0.75, 0.25, 0.2545], ["Ga", 0.5, 0.5, 0.2545], ["Ga", 0.75, 0.75, 0.2545], ["As", 0.125, 0.375, 0.2121], ["As", 0.375, 0.125, 0.2121], ["As", 0.125, 0.875, 0.2121], ["As", 0.375, 0.625, 0.2121], ["As", 0.625, 0.375, 0.2121], ["As", 0.875, 0.125, 0.2121], ["As", 0.625, 0.875, 0.2121], ["As", 0.875, 0.625, 0.2121], ["Ga", 0.0, 0.25, 0.1697], ["Ga", 0.25, 0.0, 0.1697], ["Ga", 0.0, 0.75, 0.1697], ["Ga", 0.25, 0.5, 0.1697], ["Ga", 0.5, 0.25, 0.1697], ["Ga", 0.75, 0.0, 0.1697], ["Ga", 0.5, 0.75, 0.1697], ["Ga", 0.75, 0.5, 0.1697], ["As", 0.125, 0.125, 0.1272], ["As", 0.375, 0.375, 0.1272], ["As", 0.125, 0.625, 0.1272], ["As", 0.375, 0.875, 0.1272], ["As", 0.625, 0.125, 0.1272], ["As", 0.875, 0.375, 0.1272], ["As", 0.625, 0.625, 0.1272], ["As", 0.875, 0.875, 0.1272], ["Ga", 0.998, 0.0006, 0.0825], ["Ga", 0.2464, 0.2555, 0.0838], ["Ga", 0.0047, 0.4956, 0.0827], ["Ga", 0.2448, 0.7585, 0.0841], ["Ga", 0.5034, 0.9951, 0.0844], ["Ga", 0.7456, 0.2568, 0.0854], ["Ga", 0.5009, 0.4937, 0.0843], ["Ga", 0.758, 0.7479, 0.0859], ["As", 0.1429, 0.3897, 0.0366], ["As", 0.3719, 0.1227, 0.044], ["As", 0.1236, 0.8782, 0.0357], ["As", 0.385, 0.6374, 0.0467], ["As", 0.6235, 0.3723, 0.0383], ["As", 0.8692, 0.1369, 0.0435], ["As", 0.6476, 0.8832, 0.0447], ["As", 0.8732, 0.6202, 0.0422], ["Ga", 0.0088, 0.2538, 0.0036], ["Ga", 0.2319, 0.0377, 0.9966], ["Ga", 0.0149, 0.7176, 0.9989], ["Ga", 0.2586, 0.5664, 0.9954], ["Ga", 0.5155, 0.2167, 0.0009], ["Ga", 0.7367, 0.0282, 0.9971], ["Ga", 0.5327, 0.7428, 0.0073], ["Ga", 0.7219, 0.5316, 0.9985], ["O", 0.5436, 0.3323, 0.5915], ["Ga", 0.1579, 0.5749, 0.593], ["O", 0.2658, 0.191, 0.6781], ["O", 0.8648, 0.663, 0.6923], ["Ti", 0.9863, 0.0846, 0.9391], ["O", 0.1281, 0.5729, 0.8063], ["O", 0.6021, 0.1803, 0.8292], ["O", 0.4592, 0.5087, 0.5316], ["O", 0.9865, 0.5164, 0.4785], ["Ti", 0.6339, 0.0675, 0.5139], ["O", 0.7052, 0.1183, 0.7351], ["O", 0.5951, 0.9693, 0.7855], ["O", 0.7269, 0.5477, 0.7413], ["O", 0.1194, 0.6145, 0.9784], ["Ti", 0.5248, 0.0391, 0.8362], ["O", 0.6194, 0.638, 0.9801], ["O", 0.4534, 0.1039, 0.7244], ["Ti", 0.8582, 0.3747, 0.9192], ["O", 0.6862, 0.18, 0.4783], ["O", 0.3717, 0.8654, 0.4487], ["O", 0.852, 0.7905, 0.4605], ["O", 0.6607, 0.9069, 0.9295], ["O", 0.9821, 0.1392, 0.8841], ["Ti", 0.4563, 0.4143, 0.7662], ["O", 0.9396, 0.2596, 0.9506], ["O", 0.5233, 0.8017, 0.7272], ["O", 0.143, 0.1236, 0.4408], ["O", 0.799, 0.4631, 0.9556], ["O", 0.339, 0.4256, 0.8051], ["Ti", 0.0214, 0.8072, 0.9067], ["Ti", 0.9203, 0.3982, 0.5999], ["O", 0.8566, 0.3588, 0.451], ["Ti", 0.9348, 0.03, 0.8385], ["O", 0.4911, 0.2697, 0.6671], ["O", 0.3176, 0.5733, 0.5868], ["O", 0.9613, 0.7156, 0.7727], ["Ti", 0.9767, 0.2265, 0.7634], ["Ti", 0.4168, 0.4293, 0.5859], ["Ti", 0.1855, 0.9861, 0.8065], ["O", 0.473, 0.6378, 0.8739], ["O", 0.2729, 0.9754, 0.6735], ["O", 0.1856, 0.5622, 0.7261], ["O", 0.2452, 0.5057, 0.4782], ["O", 0.3205, 0.3449, 0.5448], ["O", 0.4531, 0.3295, 0.8747], ["Ti", 0.5813, 0.183, 0.7075], ["O", 0.3543, 0.6121, 0.951], ["Ga", 0.859, 0.4299, 0.5019], ["O", 0.5772, 0.3199, 0.7395], ["Ti", 0.5824, 0.1921, 0.6115], ["Ti", 0.2911, 0.0743, 0.7181], ["O", 0.3302, 0.7788, 0.5319], ["O", 0.3304, 0.2765, 0.4643], ["O", 0.388, 0.0154, 0.8097], ["Ti", 0.9345, 0.7757, 0.7234], ["Ga", 0.1202, 0.5891, 0.4947], ["O", 0.6429, 0.1309, 0.5676], ["Ti", 0.6053, 0.3247, 0.8513], ["O", 0.828, 0.5022, 0.6296], ["O", 0.8566, 0.332, 0.7766], ["O", 0.4282, 0.2691, 0.9571], ["O", 0.072, 0.1389, 0.8157], ["O", 0.4946, 0.4585, 0.4628], ["O", 0.729, 0.5183, 0.5093], ["Ti", 0.769, 0.5441, 0.6781], ["O", 0.5774, 0.8938, 0.8574], ["Ti", 0.5127, 0.9542, 0.9399], ["Ga", 0.3907, 0.9205, 0.5038], ["O", 0.0298, 0.9149, 0.8191], ["O", 0.1674, 0.1538, 0.6005], ["O", 0.1946, 0.7747, 0.903], ["O", 0.5346, 0.5573, 0.5984], ["O", 0.3963, 0.8504, 0.9073], ["O", 0.8265, 0.8958, 0.739], ["Ti", 0.1961, 0.4599, 0.7653], ["O", 0.3354, 0.9127, 0.7375], ["O", 0.1192, 0.6529, 0.5455], ["O", 0.0932, 0.952, 0.9292], ["O", 0.2927, 0.9424, 0.5993], ["O", 0.9513, 0.7549, 0.9484], ["O", 0.556, 0.7068, 0.5209], ["Ti", 0.3537, 0.3408, 0.672], ["O", 0.0796, 0.7912, 0.7043], ["Ti", 0.3838, 0.1955, 0.9143], ["Ti", 0.7382, 0.8777, 0.8806], ["O", 0.4356, 0.7743, 0.8087], ["O", 0.9783, 0.0215, 0.4753], ["Ti", 0.4552, 0.8871, 0.7738], ["Ti", 0.0888, 0.5262, 0.8618], ["O", 0.8586, 0.0249, 0.9589], ["Ga", 0.3045, 0.3959, 0.8596], ["Ti", 0.1535, 0.8161, 0.5231], ["Ga", 0.8334, 0.2376, 0.6752], ["O", 0.6872, 0.1732, 0.6584], ["O", 0.4822, 0.0816, 0.8924], ["O", 0.7466, 0.9636, 0.5151], ["O", 0.3154, 0.0481, 0.9449], ["Ga", 0.177, 0.6717, 0.6845], ["O", 0.4676, 0.76, 0.6018], ["O", 0.8843, 0.0974, 0.7875], ["O", 0.1194, 0.2206, 0.5265], ["O", 0.475, 0.562, 0.7497], ["O", 0.0962, 0.342, 0.7584], ["O", 0.733, 0.3342, 0.8843], ["O", 0.7751, 0.3788, 0.6988], ["Ga", 0.1199, 0.0903, 0.4953], ["O", 0.8745, 0.3652, 0.5505], ["O", 0.0281, 0.6906, 0.8607], ["O", 0.2453, 0.2526, 0.8907], ["O", 0.1342, 0.3742, 0.8416], ["O", 0.2072, 0.8276, 0.7976], ["O", 0.6241, 0.6308, 0.4422], ["O", 0.6189, 0.6199, 0.6765], ["O", 0.2235, 0.9677, 0.5096], ["O", 0.0994, 0.1274, 0.9801], ["Ga", 0.8845, 0.9011, 0.497], ["Ti", 0.4476, 0.9267, 0.5975], ["O", 0.4392, 0.1039, 0.6133], ["Ti", 0.4366, 0.6717, 0.5556], ["O", 0.4636, 0.8698, 0.9801], ["O", 0.502, 0.9173, 0.6534], ["O", 0.3031, 0.3381, 0.6173], ["Ti", 0.3419, 0.6784, 0.9049], ["O", 0.5956, 0.0901, 0.9752], ["O", 0.3383, 0.7182, 0.6719], ["O", 0.5055, 0.021, 0.4766], ["Ti", 0.2524, 0.9322, 0.9066], ["Ti", 0.5983, 0.6598, 0.7435], ["O", 0.1064, 0.6161, 0.6407], ["O", 0.7765, 0.9781, 0.8326], ["O", 0.3369, 0.3731, 0.731], ["O", 0.2211, 0.0112, 0.8615], ["O", 0.9411, 0.1922, 0.7135], ["O", 0.9717, 0.4593, 0.8914], ["O", 0.1535, 0.7404, 0.4722], ["O", 0.0873, 0.4214, 0.5853], ["Ti", 0.7558, 0.0042, 0.7701], ["Ti", 0.2807, 0.0861, 0.6292], ["O", 0.718, 0.7301, 0.869], ["O", 0.608, 0.4127, 0.8049], ["O", 0.0086, 0.8622, 0.5317], ["Ga", 0.1094, 0.2228, 0.8608], ["Ti", 0.4831, 0.6235, 0.643], ["Ti", 0.1823, 0.2877, 0.5702], ["Ti", 0.726, 0.394, 0.7551], ["Ti", 0.5901, 0.5683, 0.4957], ["Ti", 0.3589, 0.4072, 0.4918], ["O", 0.911, 0.2697, 0.6289], ["O", 0.9065, 0.9102, 0.8855], ["O", 0.6403, 0.6934, 0.7931], ["O", 0.1856, 0.0721, 0.7583], ["Ti", 0.4007, 0.8581, 0.688], ["O", 0.4064, 0.4932, 0.6596], ["O", 0.2441, 0.5382, 0.8821], ["Ti", 0.0771, 0.7349, 0.8081], ["Ti", 0.5652, 0.7293, 0.8421], ["O", 0.4943, 0.9606, 0.5464]]}, "definitions": "The barrier for holes is the channel's valence edge less the insulator's, and that for electrons is the insulator's conduction edge less the channel's. By our own rule, the glass's valence edge passes over one filled level for every 20 anions, which in oxides usually puts it 0.2 to 0.7 eV under the highest, and with nitrogen can put it further. Its conduction edge passes over up to as many empty levels that are spread over fewer than ten atoms.", "run_times": ["r²SCAN and HSE06 on the channel's crystal in our DFT code (8 atoms): 46 s on 16 vCPUs (Intel Xeon).", "melt, quench and vibrations of the glass with PET-MAD, 6 runs (116 atoms): 2,723 to 2,980 s each on 4 vCPUs (AMD EPYC).", "r²SCAN relaxation of the glass in our DFT code, 6 runs (116 atoms): 163 to 1,344 s each on 16 vCPUs (AMD EPYC).", "levels of the glass in our DFT code, once with HSE06 and twice with dielectric-dependent PBE0, 6 runs (116 atoms): 419 to 991 s each on 16 vCPUs (AMD EPYC, Intel Xeon).", "melt and quench of the insulator on the channel with PET-MAD, 10 runs (245 atoms): 866 to 1,186 s each on 16 vCPUs (Intel Xeon).", "r²SCAN relaxation of the stack in our DFT code, 10 runs (245 atoms): 267 to 731 s each on 16 vCPUs (Intel Xeon)."]}